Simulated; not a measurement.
{"subject": "A step of wet etching: the Si–Si bond of SiH₂(SiH₃)–SiH₃, attacked in water by OH⁻, with 4 further water molecules", "context": "The cluster is a free molecule that stands for one site of silicon, with no lattice to hold it. The etchant is met in TMAH, KOH and ammonia baths. Clusters and etchants are crossed systematically, so this needn't be a workable etch, and one step's rate isn't a film's etch rate.", "cluster_smiles": "[SiH3][SiH2:1][SiH3:2]", "etchant_smiles": "[OH-:3]", "numbered_atoms": "1 is the centre, 2 leaves it, and 3 or an atom like it attacks. Protons on N, O, S and halogens are free to move, so the names are of the starting forms.", "total_charge": -1, "method": {"search": "A learned potential (OrbMol-v2), with a correction for the solvent that we fitted to DFT, searched at random for the complexes, intermediates and saddles, with protons passing directly or by way of the other molecules. It kept only paths on which the named etchant breaks the named bond, though a water may bind the centre too, and which leave the cluster's other bonds whole. So an attack by another of the molecules, on another bond or on a capping group may be faster. Most of that search ran on a quicker network that we taught to copy the potential, which then refined the lowest. All structures are closed shells, so no path by way of radicals, or of the solid's own electrons and holes, was searched.", "structures_and_vibrations": "B3LYP-D4 in PySCF, in a C-PCM continuum of water with SMD's radii (but at least 2 Å for metals), then converged the lowest candidates, followed each saddle downhill to both its ends by relaxations in short steps, and gave the vibrations, by differences of its forces. Its basis is def2-SVP on H to F, and def2-TZVP on heavier atoms without the main groups' f functions, with diffuse functions on N, chalcogens and halogens. Every structure, vibration and energy here is from DFT or beyond. ", "energies": "Final energies are single points by PySCF, in the def2-TZVPD basis with density fitting, in SMD's continuum of water at 25 °C, with SMD18's radii for Br and I and at least 2 Å for each metal. Elements past Kr have def2's scalar-relativistic core potentials, and there is no other relativity, no spin–orbit coupling and no counterpoise correction. The second continuum is C-PCM, with 1.2 times the van der Waals radii (1.32 Å for H, and at least 2.4 Å for metals) and no surface tensions. The values in a vacuum are on the same structures. There most ions with two or more negative charges don't bind their last electrons, which only the basis holds in. CCSD(T) is a composite estimate of its basis limit in a vacuum, with ωB97M-V's solvation energy added: Hartree–Fock in quadruple zeta, MP2's correlation extrapolated from triple and quadruple zeta (both by PySCF), and Psi4's DLPNO-CCSD(T) less its local MP2 in triple zeta, with its normal cut-offs, but for a tight one on pairs and looser ones on triples. The bases are jun-cc-pV(n+d)Z for H, B to F and Al to Cl, cc-pwCVnZ for the d block, and aug-cc-pwCVnZ less its highest diffuse shell for the heavier p block, with core potentials from Cu on. The d block's outer cores and the heavier p block's d shells are correlated, and other cores are frozen. On 14 small reactions of ours, the local approximation was 0.014 eV (0.6% of their mean size) from canonical CCSD(T) on average, and at most 0.04 eV (3%), and bound every complex a little too weakly.", "charges_and_bond_orders": "Charges, Wiberg's bond orders (both in intrinsic atomic orbitals) and frontier levels are ωB97M-V's in SMD. Atoms are numbered by their lines in that point's own structure, and angles are in degrees.", "free_energies": "A free energy adds to each method's energy the zero-point and thermal terms of a rigid rotor and harmonic oscillator, with Grimme's free-rotor entropy for soft modes, at 1 mol/L. Each state is the lowest arrangement that was found for it, with no symmetry number or entropy of conformers, so values are for one bond. Changes of conformer and of hydrogen bonds, the moves of protons away from an intermediate's centre or within the reactants' and products' complexes, and a metal's uptake of water are all taken to be fast.", "barriers_and_rates": "The barrier is the largest rise in free energy along the path, from the separate reactants, their complex, or any intermediate that is reached before that rise's top. B3LYP-D4, with estimated thermal terms, judges which minima off the path are so reached. But where such a minimum seemed deep enough to raise the barrier, and its way in lay within about 30 kJ/mol of that top, ωB97M-V at 25 °C settles it for all methods. Every method's barrier is along the path that is lowest by ωB97M-V, which needn't be its own lowest. Rates are Eyring's, with no tunnelling or recrossing. The continuum is that of pure water at 25 °C at every temperature, which is a rough stand-in for a hot or concentrated bath, and its own entropy is counted in the energy. Bringing molecules together costs a gas's entropy here, so a barrier from the separate reactants probably grows too fast with temperature, by roughly 15 kJ/mol in 100 K, and these rates give no reliable activation energy."}, "known_errors": "These calculations missed their check against measurements, in every method. On 31 measured rates of molecules in water, ωB97M-V's barriers are 13 kJ/mol (17%) off on average, which is over a hundredfold in rate. It orders 49 of 53 clearly different pairs of molecules' rates rightly, but its differences are about as far off as the measured ones are large. Against 19 etch rates of Si, Ge and their compounds, each taken as one site's barrier, it's 27 kJ/mol (30%) off, and orders only 16 of 21 clear pairs rightly, so it doesn't predict selectivities. Its 22 activation energies are 30 kJ/mol (51%) too low on average. No molecule tested an oxidation, fluoride's attack on Si, or any bond of Si or Ge but Si–O, and nothing tested HfO₂, ZrO₂, a low-k film or any III–V compound but AlN. For Si–Si and Si–H bonds, ωB97M-V's barriers are 4 kJ/mol (5%) off on average against five etch rates of silicon, in baths with no oxidant. Water's own path also runs in such a bath, so a barrier above water's doesn't mean that this etchant slows the step. In our own tests, three new searches in place of the one, with an earlier and less thorough way of following them up, moved 102 barriers by 4 kJ/mol (6%) on average, 13 of them by over 10, and by at most 26. Converging and vibrating the structures again in a triple-zeta basis on every atom moved 21 smaller cases' barriers by 1.2 kJ/mol (1.4%) on average, and by at most 4. The forces leave out the grid's response. Adding it, on a finer grid, moved 34 structures' free energies by 0.3 kJ/mol on average (0.4% of a typical barrier), and by at most 3.", "separate_reactants": {"about": "The zero of every level is the cluster alone at 1 mol/L, and the etchant together with its waters at 1 mol/L, each in the continuum. The etchant's waters are arranged as in a further search, for forms with fewer hydrogen bonds, whose softer vibrations lower the free energy. ", "cluster": {"centre": "Si2", "centre's_charge": 0.2, "centre's_neighbours": [{"atoms": "Si2–Si3", "group": "SiH₃, which leaves", "length_ang": 2.348, "bond_order": 1.01, "charge": 0.4}, {"atoms": "Si2–Si1", "group": "SiH₃", "length_ang": 2.347, "bond_order": 1.01, "charge": 0.4, "angle_from_the_leaving_atom": 111}, {"atoms": "Si2–H7", "group": "H", "length_ang": 1.489, "bond_order": 0.96, "charge": -0.11, "angle_from_the_leaving_atom": 110}, {"atoms": "Si2–H8", "group": "H", "length_ang": 1.489, "bond_order": 0.96, "charge": -0.11, "angle_from_the_leaving_atom": 110}], "highest_filled_eV": -9.796, "lowest_empty_eV": 1.121}, "etchant_with_its_waters": {"molecules": "OH⁻ + 4 H₂O", "highest_filled_eV": -9.997}}, "mechanism": "associative: the centre takes a new group, and the bond breaks afterwards", "lowest_path_found": [{"point": "the reactants' complex", "molecules": "Si₃H₈ + OH⁻ + 4 H₂O", "free_energy_at_25_C_kJ_per_mol": {"ωB97M-V": 33.4, "PBE0-D3(BJ)": 31.2, "r²SCAN-D4": 31.3, "LC-ωPBE-D3(BJ)": 33.8, "CCSD(T)": 38.2, "ωB97M-V in C-PCM": 35.5}, "energy_without_thermal_terms_by_ωB97M-V_kJ_per_mol": -21.8, "centre": "Si2", "centre's_charge": 0.19, "centre's_neighbours": [{"atoms": "Si2–Si3", "group": "SiH₃, which leaves", "length_ang": 2.347, "bond_order": 1.01, "charge": 0.39}, {"atoms": "Si2–Si1", "group": "SiH₃", "length_ang": 2.347, "bond_order": 1.01, "charge": 0.4, "angle_from_the_leaving_atom": 110}, {"atoms": "Si2–H12", "group": "H", "length_ang": 1.485, "bond_order": 0.96, "charge": -0.11, "angle_from_the_leaving_atom": 111}, {"atoms": "Si2–H13", "group": "H", "length_ang": 1.49, "bond_order": 0.96, "charge": -0.11, "angle_from_the_leaving_atom": 109}], "imaginary_modes_counted_as_real_per_cm": ["4i"]}, {"point": "saddle 1", "what": "Between the two ends of its descents, Si2–O8 forms.", "unstable_mode_per_cm": "74i", "that_mode_mostly_changes": ["Si2–O8"], "free_energy_at_25_C_kJ_per_mol": {"ωB97M-V": 52.1, "PBE0-D3(BJ)": 53.4, "r²SCAN-D4": 53.3, "LC-ωPBE-D3(BJ)": 58.7, "CCSD(T)": 61.2, "ωB97M-V in C-PCM": 44.4}, "energy_without_thermal_terms_by_ωB97M-V_kJ_per_mol": -17.0, "centre": "Si2", "centre's_charge": 0.32, "centre's_neighbours": [{"atoms": "Si2–Si3", "group": "SiH₃, which leaves", "length_ang": 2.344, "bond_order": 0.98, "charge": 0.37}, {"atoms": "Si2–Si1", "group": "SiH₃", "length_ang": 2.343, "bond_order": 0.98, "charge": 0.37, "angle_from_the_leaving_atom": 118}, {"atoms": "Si2–O8", "group": "OH", "length_ang": 2.153, "bond_order": 0.22, "charge": -0.89, "hydrogen_bonds_accepted": 2, "angle_from_the_leaving_atom": 84}, {"atoms": "Si2–H12", "group": "H", "length_ang": 1.489, "bond_order": 0.92, "charge": -0.15, "angle_from_the_leaving_atom": 119}, {"atoms": "Si2–H13", "group": "H", "length_ang": 1.548, "bond_order": 0.81, "charge": -0.26, "angle_from_the_leaving_atom": 98}]}, {"point": "intermediate 1", "what": "an adduct", "molecules": "Si₃H₉O⁻ + 4 H₂O", "free_energy_at_25_C_kJ_per_mol": {"ωB97M-V": 40.1, "PBE0-D3(BJ)": 40.9, "r²SCAN-D4": 42.1, "LC-ωPBE-D3(BJ)": 47.6, "CCSD(T)": 48.4, "ωB97M-V in C-PCM": 31.5}, "energy_without_thermal_terms_by_ωB97M-V_kJ_per_mol": -24.4, "centre": "Si2", "centre's_charge": 0.4, "centre's_neighbours": [{"atoms": "Si2–Si3", "group": "SiH₃, which leaves", "length_ang": 2.348, "bond_order": 0.97, "charge": 0.34}, {"atoms": "Si2–Si1", "group": "SiH₃", "length_ang": 2.348, "bond_order": 0.97, "charge": 0.34, "angle_from_the_leaving_atom": 117}, {"atoms": "Si2–O8", "group": "OH", "length_ang": 1.916, "bond_order": 0.35, "charge": -0.88, "hydrogen_bonds_accepted": 2, "angle_from_the_leaving_atom": 95}, {"atoms": "Si2–H12", "group": "H", "length_ang": 1.496, "bond_order": 0.9, "charge": -0.17, "angle_from_the_leaving_atom": 121}, {"atoms": "Si2–H13", "group": "H", "length_ang": 1.593, "bond_order": 0.73, "charge": -0.29, "angle_from_the_leaving_atom": 87}], "imaginary_modes_counted_as_real_per_cm": ["10i"]}, {"point": "saddle 2", "what": "Between the two ends of its descents, Si2–Si3 breaks.", "unstable_mode_per_cm": "55i", "that_mode_mostly_changes": ["Si2–Si3"], "free_energy_at_25_C_kJ_per_mol": {"ωB97M-V": 54.4, "PBE0-D3(BJ)": 65.5, "r²SCAN-D4": 67.5, "LC-ωPBE-D3(BJ)": 76.5, "CCSD(T)": 67.0, "ωB97M-V in C-PCM": 49.4}, "energy_without_thermal_terms_by_ωB97M-V_kJ_per_mol": -12.9, "centre": "Si2", "centre's_charge": 0.83, "centre's_neighbours": [{"atoms": "Si2–Si3", "group": "SiH₃, which leaves", "length_ang": 3.685, "bond_order": 0.05, "charge": -0.29}, {"atoms": "Si2–Si1", "group": "SiH₃", "length_ang": 2.35, "bond_order": 0.97, "charge": 0.33, "angle_from_the_leaving_atom": 70}, {"atoms": "Si2–O7", "group": "OH", "length_ang": 1.688, "bond_order": 0.7, "charge": -0.89, "hydrogen_bonds_accepted": 1, "angle_from_the_leaving_atom": 165}, {"atoms": "Si2–H12", "group": "H", "length_ang": 1.472, "bond_order": 0.93, "charge": -0.15, "angle_from_the_leaving_atom": 67}, {"atoms": "Si2–H13", "group": "H", "length_ang": 1.488, "bond_order": 0.91, "charge": -0.17, "angle_from_the_leaving_atom": 84}]}, {"point": "intermediate 2", "what": "an intermediate with the bond broken and a new group on the centre", "molecules": "Si₂H₆O + SiH₃⁻ + 4 H₂O", "free_energy_at_25_C_kJ_per_mol": {"ωB97M-V": 39.8, "PBE0-D3(BJ)": 45.7, "r²SCAN-D4": 44.9, "LC-ωPBE-D3(BJ)": 60.7, "CCSD(T)": 52.1, "ωB97M-V in C-PCM": 33.9}, "energy_without_thermal_terms_by_ωB97M-V_kJ_per_mol": -25.7, "centre": "Si2", "centre's_charge": 0.84, "centre's_neighbours": [{"atoms": "Si2–Si3", "group": "SiH₃, which leaves", "length_ang": 4.102, "bond_order": 0, "charge": -0.24}, {"atoms": "Si2–Si1", "group": "SiH₃", "length_ang": 2.352, "bond_order": 0.97, "charge": 0.33, "angle_from_the_leaving_atom": 67}, {"atoms": "Si2–O4", "group": "OH", "length_ang": 1.662, "bond_order": 0.76, "charge": -0.91, "hydrogen_bonds_accepted": 1, "angle_from_the_leaving_atom": 48}, {"atoms": "Si2–H12", "group": "H", "length_ang": 1.49, "bond_order": 0.9, "charge": -0.17, "angle_from_the_leaving_atom": 115}, {"atoms": "Si2–H13", "group": "H", "length_ang": 1.487, "bond_order": 0.92, "charge": -0.16, "angle_from_the_leaving_atom": 137}]}, {"point": "saddle 3", "what": "Between the two ends of its descents, H17 moves from O4 to Si3.", "unstable_mode_per_cm": "1042i", "that_mode_mostly_changes": ["O4–H17", "Si3–H17"], "free_energy_at_25_C_kJ_per_mol": {"ωB97M-V": 45.3, "PBE0-D3(BJ)": 46.9, "r²SCAN-D4": 39.7, "LC-ωPBE-D3(BJ)": 61.9, "CCSD(T)": 57.2, "ωB97M-V in C-PCM": 40.7}, "energy_without_thermal_terms_by_ωB97M-V_kJ_per_mol": -11.7, "centre": "Si2", "centre's_charge": 0.85, "centre's_neighbours": [{"atoms": "Si2–Si3", "group": "SiH₃, which leaves", "length_ang": 4.021, "bond_order": 0, "charge": -0.01}, {"atoms": "Si2–Si1", "group": "SiH₃", "length_ang": 2.359, "bond_order": 0.95, "charge": 0.3, "angle_from_the_leaving_atom": 69}, {"atoms": "Si2–O4", "group": "OH", "length_ang": 1.638, "bond_order": 0.83, "charge": -0.98, "hydrogen_bonds_accepted": 1, "angle_from_the_leaving_atom": 45}, {"atoms": "Si2–H12", "group": "H", "length_ang": 1.494, "bond_order": 0.89, "charge": -0.18, "angle_from_the_leaving_atom": 118}, {"atoms": "Si2–H13", "group": "H", "length_ang": 1.493, "bond_order": 0.9, "charge": -0.18, "angle_from_the_leaving_atom": 135}], "other_changing_bonds": [{"atoms": "Si3–H17", "length_ang": 1.857, "bond_order": 0.52}, {"atoms": "O4–H17", "length_ang": 1.22, "bond_order": 0.41}], "other_imaginary_modes_counted_as_real_per_cm": ["20i"]}, {"point": "the products' complex", "molecules": "Si₂H₅O⁻ + SiH₄ + 4 H₂O", "free_energy_at_25_C_kJ_per_mol": {"ωB97M-V": -67.1, "PBE0-D3(BJ)": -48.3, "r²SCAN-D4": -59.3, "LC-ωPBE-D3(BJ)": -53.3, "CCSD(T)": -61.0, "ωB97M-V in C-PCM": -68.3}, "energy_without_thermal_terms_by_ωB97M-V_kJ_per_mol": -120.7, "centre": "Si2", "centre's_charge": 0.87, "centre's_neighbours": [{"atoms": "Si2–Si3", "group": "SiH₄, which leaves", "length_ang": 4.469, "bond_order": 0, "charge": 0.56}, {"atoms": "Si2–Si1", "group": "SiH₃", "length_ang": 2.362, "bond_order": 0.94, "charge": 0.3}, {"atoms": "Si2–O4", "group": "O", "length_ang": 1.614, "bond_order": 0.9, "charge": -1.03, "hydrogen_bonds_accepted": 3}, {"atoms": "Si2–H12", "group": "H", "length_ang": 1.499, "bond_order": 0.88, "charge": -0.2}, {"atoms": "Si2–H13", "group": "H", "length_ang": 1.5, "bond_order": 0.88, "charge": -0.2}], "imaginary_modes_counted_as_real_per_cm": ["32i"]}], "barrier": {"at_25_C_kJ_per_mol": {"ωB97M-V": 54.4, "PBE0-D3(BJ)": 65.5, "r²SCAN-D4": 67.5, "LC-ωPBE-D3(BJ)": 76.5, "CCSD(T)": 67.0, "ωB97M-V in C-PCM": 49.4}, "range_over_the_methods_kJ_per_mol": 27.1, "that_range_as_percent_of_ωB97M-V's_barrier": 50, "by_ωB97M-V_it_runs": "from the separate reactants to saddle 2", "its_parts_by_ωB97M-V_kJ_per_mol": {"energy_in_a_vacuum": -45.9, "the_continuum": 33.1, "zero_point_energy": 11.9, "thermal_enthalpy": -2.7, "minus_T_times_entropy": 58.0}, "the_same_rise_by_the_structures'_B3LYP-D4_kJ_per_mol": 77.3}, "rates": [{"celsius": 25, "barrier_by_ωB97M-V_kJ_per_mol": 54.4, "log10_of_the_rate_per_second_with_1_mol_per_L_of_etchant": {"ωB97M-V": 3.3, "PBE0-D3(BJ)": 1.3, "r²SCAN-D4": 1.0, "LC-ωPBE-D3(BJ)": -0.6, "CCSD(T)": 1.1, "ωB97M-V in C-PCM": 4.1}, "log10_of_the_dilute_rate_constant_from_the_separate_reactants_by_ωB97M-V_L_per_mol_s": 3.3}, {"celsius": 80, "barrier_by_ωB97M-V_kJ_per_mol": 64.6, "log10_of_the_rate_per_second_with_1_mol_per_L_of_etchant": {"ωB97M-V": 3.3, "PBE0-D3(BJ)": 1.7, "r²SCAN-D4": 1.4, "LC-ωPBE-D3(BJ)": 0.0, "CCSD(T)": 1.5, "ωB97M-V in C-PCM": 4.1}}], "net_reaction": {"about": "That bond's reaction with the neutral reagent, between separate molecules in the continuum with no explicit water, each at 1 mol/L but for water, which is pure. Against eight measured equilibria, ωB97M-V's net reactions are 28 kJ/mol (109%) too favourable for the four in which HF replaces a borate's OH, and 6 (47%) off on average for the rest.", "smiles": "O + [SiH3][SiH2][SiH3] >> O[SiH2][SiH3] + [SiH4]", "free_energy_at_25_C_kJ_per_mol": {"ωB97M-V": -72.9, "PBE0-D3(BJ)": -51.1, "r²SCAN-D4": -63.9, "LC-ωPBE-D3(BJ)": -58.8, "CCSD(T)": -66.5, "ωB97M-V in C-PCM": -77.0}, "energy_without_thermal_terms_by_ωB97M-V_kJ_per_mol": -57.0}, "starts_in_the_search": 8311, "series": ["Si–SiH₃, with H or SiH₃ on the centre, in which what changes is the number of SiH₃ groups on the centre", "Si(SiH₃)–SiH₃, with H or OH on the centre, in which what changes is the number of OH groups on the centre", "Si(SiH₃)–SiH₃, with H or F on the centre, in which what changes is the number of F groups on the centre", "MH₂ with two M′H₃ groups, one of which leaves, in which what changes is the elements M and M′", "SiH₂(SiH₃)–SiH₃ with each etchant"], "structures_ang": {"the separate cluster": ["Si 0.111 -1.782 0.814", "Si -0.860 0.305 0.353", "Si 0.521 1.559 -1.073", "H 0.327 -2.533 -0.451", "H 1.427 -1.596 1.481", "H -0.759 -2.597 1.703", "H -2.189 0.105 -0.289", "H -1.071 1.049 1.626", "H -0.070 2.893 -1.359", "H 0.709 0.839 -2.360", "H 1.854 1.757 -0.445"], "the reactants' complex": ["Si 0.069 0.087 -3.090", "Si -1.398 -0.251 -1.289", "Si -2.097 1.823 -0.442", "O 0.839 -0.018 2.367", "O 2.617 -1.234 -0.703", "O 1.968 1.246 0.413", "O -1.740 -0.148 2.787", "O 1.293 -2.410 1.472", "H 1.179 1.000 -2.715", "H -0.688 0.715 -4.206", "H 0.644 -1.192 -3.581", "H -0.763 -1.065 -0.222", "H -2.588 -0.997 -1.788", "H -3.241 1.689 0.496", "H -0.974 2.495 0.264", "H -2.521 2.696 -1.570", "H 1.291 0.140 3.209", "H 2.413 -0.307 -0.444", "H 2.170 -1.756 0.002", "H 1.296 1.810 0.006", "H 1.504 0.795 1.208", "H -2.063 -0.798 2.148", "H -0.740 -0.096 2.622", "H 0.427 -2.741 1.191", "H 1.104 -1.483 1.865"], "saddle 1": ["Si -0.937 2.797 0.155", "Si -0.358 0.843 1.312", "Si 1.694 0.818 2.446", "O 1.733 -2.044 -0.325", "O -2.466 -1.569 -1.424", "O -0.599 0.050 -2.567", "O -0.530 -3.568 -0.899", "O 0.839 0.414 -0.425", "H 0.249 3.475 -0.441", "H -1.867 2.501 -0.974", "H -1.624 3.810 1.010", "H -0.970 -0.450 0.900", "H -1.269 1.067 2.544", "H 2.720 1.658 1.762", "H 1.610 1.307 3.854", "H 2.257 -0.563 2.509", "H 2.041 -2.191 0.581", "H -1.232 -2.902 -1.066", "H -2.627 -1.168 -0.556", "H -0.067 -0.497 -3.163", "H -1.823 -0.952 -1.863", "H 1.425 -1.079 -0.343", "H 0.269 -3.034 -0.679", "H -0.008 0.213 -1.757", "H 1.540 1.062 -0.591"], "intermediate 1": ["Si -0.850 2.915 0.173", "Si -0.198 0.846 1.072", "Si 1.609 0.845 2.572", "O 1.767 -2.162 -0.230", "O -2.407 -1.717 -1.531", "O -0.708 0.144 -2.594", "O -0.419 -3.678 -1.100", "O 0.849 0.330 -0.448", "H -0.169 3.375 -1.075", "H -2.313 2.918 -0.134", "H -0.646 3.993 1.187", "H -0.982 -0.400 0.803", "H -1.117 1.205 2.322", "H 2.982 0.694 2.002", "H 1.615 2.114 3.359", "H 1.460 -0.255 3.573", "H 1.450 -1.214 -0.293", "H -1.130 -3.014 -1.241", "H -2.588 -1.374 -0.642", "H -0.190 -0.245 -3.314", "H -1.829 -1.027 -1.946", "H 1.952 -2.301 0.711", "H 0.348 -3.153 -0.775", "H -0.071 0.224 -1.823", "H 1.585 0.936 -0.628"], "saddle 2": ["Si 0.315 1.400 1.835", "Si 0.541 -0.912 1.478", "Si -2.984 0.107 1.134", "O 0.238 -1.966 -2.606", "O 1.282 1.409 -2.050", "O 2.680 -0.928 -1.557", "O 2.165 -1.286 1.213", "O -1.229 0.313 -1.729", "H -0.781 1.730 2.781", "H 1.587 1.868 2.467", "H 0.143 2.175 0.582", "H -0.109 -1.450 0.271", "H 0.056 -1.652 2.674", "H -4.276 -0.636 0.788", "H -3.635 1.316 1.801", "H -2.680 -0.663 2.417", "H 1.122 -1.715 -2.260", "H 0.360 1.093 -1.889", "H 1.412 2.133 -1.419", "H 2.616 -1.076 -0.590", "H 2.274 -0.040 -1.696", "H -0.339 -1.230 -2.311", "H 2.826 -0.942 1.833", "H -1.688 0.279 -0.833", "H -1.896 0.673 -2.334"], "intermediate 2": ["Si -2.575 -0.094 1.159", "Si -0.705 0.211 2.552", "Si -0.422 2.285 -0.975", "O 0.580 0.908 1.761", "O 0.130 -1.077 -2.353", "O 0.518 -2.669 -0.136", "O 2.428 -0.890 0.712", "O 2.662 -0.046 -1.944", "H -2.241 -0.881 -0.055", "H -3.603 -0.857 1.926", "H -3.192 1.193 0.742", "H -1.103 1.033 3.729", "H -0.251 -1.109 3.068", "H 0.560 2.790 -2.027", "H -1.198 1.332 -1.887", "H -1.411 3.442 -1.040", "H 0.315 1.416 0.901", "H -0.443 -0.323 -2.123", "H 0.141 -1.651 -1.549", "H 1.210 -2.082 0.266", "H 2.598 -0.539 -0.193", "H 1.837 -0.220 1.126", "H -0.191 -2.717 0.523", "H 2.597 0.919 -2.007", "H 1.758 -0.374 -2.176"], "saddle 3": ["Si -2.794 0.157 0.717", "Si -1.187 -0.446 2.335", "Si 0.231 2.402 -0.123", "O 0.288 0.195 2.020", "O 0.087 -2.508 -0.990", "O 1.967 -1.515 0.730", "O 3.009 -0.044 -1.428", "O 0.528 -0.340 -2.623", "H -3.042 1.624 0.657", "H -2.409 -0.296 -0.647", "H -4.094 -0.496 1.050", "H -1.706 -0.029 3.673", "H -1.119 -1.937 2.359", "H 1.561 2.876 -0.671", "H -0.481 2.032 -1.411", "H -0.443 3.720 0.189", "H 0.277 1.089 1.189", "H -0.770 -2.540 -0.541", "H 0.737 -2.220 -0.297", "H 1.401 -0.879 1.240", "H 2.152 -0.084 -1.921", "H 3.124 0.893 -1.209", "H 2.410 -0.963 0.046", "H 0.018 0.415 -2.284", "H 0.256 -1.107 -2.059"], "the products' complex": ["Si -3.034 -0.377 -0.036", "Si -1.550 1.371 0.525", "Si 0.248 -1.187 -2.669", "O -0.094 0.849 0.987", "O 2.997 -1.127 0.147", "O 2.104 1.498 -0.305", "O 0.530 -1.669 1.403", "O 0.974 1.599 3.297", "H -4.392 0.152 -0.354", "H -2.581 -1.154 -1.225", "H -3.192 -1.352 1.081", "H -1.486 2.278 -0.667", "H -2.237 2.175 1.589", "H 1.616 -1.266 -3.239", "H -0.740 -1.530 -3.723", "H -0.008 0.190 -2.188", "H 1.230 1.285 0.149", "H 2.788 -0.193 -0.080", "H 2.179 -1.427 0.603", "H 0.122 -2.147 -1.548", "H 1.876 1.637 -1.235", "H 0.024 -2.207 0.777", "H 0.235 -0.721 1.232", "H 1.827 1.990 3.057", "H 0.564 1.332 2.423"]}, "run_times": ["search by a learned potential (OrbMol-v2) plus a model of solvation (25 atoms): 655 s on 32 vCPUs (AMD EPYC).", "convergence of saddles, with the descents to their ends, by B3LYP-D4 in C-PCM water, in PySCF, 4 runs (25 atoms): 528 to 1,095 s each on 8 vCPUs (AMD EPYC).", "relaxation of the lowest candidates by B3LYP-D4 in C-PCM water, in PySCF, 4 runs (25 atoms): 298 to 397 s each on 8 vCPUs (AMD EPYC, Intel Xeon).", "vibrations by B3LYP-D4 in C-PCM water, in PySCF, 7 runs (25 atoms): 557 to 682 s each on 16 vCPUs (AMD EPYC, Intel Xeon).", "def2-TZVPD single points in PySCF, in four functionals in SMD water, and in ωB97M-V also in C-PCM and a vacuum, 14 runs (3 to 25 atoms): 18 to 828 s each on 4 vCPUs (AMD EPYC, Intel Xeon).", "search by a learned potential (OrbMol-v2) plus a model of solvation, 2 runs (11 to 14 atoms): 46 to 384 s each on 16 vCPUs (AMD EPYC).", "relaxation of the lowest candidates by B3LYP-D4 in C-PCM water, in PySCF, 5 runs (3 to 14 atoms): 15 to 130 s each on 4 vCPUs (AMD EPYC).", "vibrations by B3LYP-D4 in C-PCM water, in PySCF, 5 runs (3 to 14 atoms): 7 to 258 s each on 4 vCPUs (AMD EPYC, Intel Xeon).", "search by a learned potential (OrbMol-v2) plus a model of solvation, with no result as it stopped with an error: 64 s on 16 vCPUs (AMD EPYC).", "search by a learned potential (OrbMol-v2) plus a model of solvation, 3 runs (3 to 9 atoms): 10 to 26 s each on 4 vCPUs (AMD EPYC)."]}